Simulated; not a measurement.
{"formula": "Ba8BiP4", "space_group": "C2/m", "property": "electric field gradients and quadrupole couplings", "method": {"name": "r²SCAN+rVV10", "program": "dft", "known_error": "In our tests on 74 crystals, none a known magnet or with a U, 83 quadrupole couplings lay typically 10% from the measured ones, but small ones can be far off, and in four salts with nearly degenerate d orbitals Fe's Mössbauer splittings were mostly 1.6 to 3 times too large."}, "notes": ["The gradients are for atoms at rest. Vzz is the tensor's principal value of largest size. A coupling is the size of eQVzz/h, for the isotope's tabulated quadrupole moment Q (Stone, IAEA, INDC(NDS)-0833, 2021, and for Bi arXiv:2503.19488). A site's number counts its element's sites in the structure's order. The gradients are calculated with harder PAW data than usual, which can change the gradients at elements other than Bi by about a tenth.", "Spin–orbit coupling is left out, which can move the gradients at and beside Bi. In our tests it moved some heavy elements' by next to nothing, and Bi's in Bi₂Se₃ by over half.", "The gradients are those of the magnetic state, whose order, uneven filling of the orbitals or slight distortion can give a site a gradient or an asymmetry that the structure's symmetry forbids. Where it makes a site's atoms differ, the largest is given. An NQR line leaves out the hyperfine field of that order, which would split it."], "caution": "The crystal's structure or ground state is in some doubt; see the notes after the results.", "values": {"sites": {"Ba1": {"Vzz_1e21_V_per_m2": -8.66, "asymmetry": 0.4, "isotope": "137Ba", "quadrupole_coupling_size_MHz": 49.4, "highest_NQR_line_MHz": 25.4}, "Ba2": {"Vzz_1e21_V_per_m2": 5.39, "asymmetry": 0.39, "isotope": "137Ba", "quadrupole_coupling_size_MHz": 30.8, "highest_NQR_line_MHz": 15.8}, "Ba3": {"Vzz_1e21_V_per_m2": -9.07, "asymmetry": 0.55, "isotope": "137Ba", "quadrupole_coupling_size_MHz": 51.7, "highest_NQR_line_MHz": 27.2}, "Bi": {"Vzz_1e21_V_per_m2": -39.7, "asymmetry": 0.11, "Vzz_axis": "at 43° to its shortest bond (to Ba)", "isotope": "209Bi", "quadrupole_coupling_size_MHz": 405, "highest_NQR_line_MHz": 67.4}, "P1": {"Vzz_1e21_V_per_m2": 1.71, "asymmetry": 0.18}, "P2": {"Vzz_1e21_V_per_m2": 1.05, "asymmetry": 0.15}}}, "structure": {"cell": {"a": 16.263, "b": 9.306, "c": 11.328, "beta": 133.13}, "sites": [["Ba", "4i", 0.0037, 0, 0.3171], ["Ba", "4i", 0.4757, 0, 0.2842], ["Ba", "8j", 0.2337, 0.2296, 0.2961], ["Bi", "2a", 0, 0, 0], ["P", "4h", 0, 0.2602, 0.5], ["P", "4i", 0.2753, 0, 0.5478]], "relaxed_in": "r²SCAN+rVV10", "starting_structure": "a calculated one from the Alexandria database"}, "ground_state": {"method": "r²SCAN+rVV10", "program": "dft", "energy_above_hull_meV_per_atom": 113, "magnetic_order": "ferromagnetic", "kind_of_order_is_decided_in_this_method": false}, "notes_on_the_results": {"notes": ["By Löwdin's projections, Bi's p orbital along the axis of Vzz holds 1.35 electrons, and the two across it 1.34 each on average. These counts move charge from anions to cations, so they compare only between sites with like neighbours, and to about 0.03 electron. In our tests an imbalance of under 0.2 electron followed the gradient poorly.", "At Ba1, Ba2, Ba3, P1 and P2, a coarser mesh of k-points may change the gradient by up to a quarter, or by 0.04 × 10²¹ V/m² where it is small.", "The remaining notes are on the crystal's structure and ground state.", "The magnetic order is undecided, since no order with opposed spins was tried. DFT often gives a metal weak moments that the real one lacks, so this one's may not be real."]}, "run_times": {"this_property": ["r²SCAN+rVV10 single point with electric field gradients, 2 runs (13 atoms, spin-polarised, 800 eV cutoff): 3.7 min (162 k-points) and 4.9 min (320 k-points) on 16 vCPUs (AMD EPYC).", "r²SCAN+rVV10 single point (13 atoms, 162 k-points, spin-polarised): 1.9 min on 16 vCPUs (AMD EPYC).", "Together these used 2.8 vCPU-hours."]}}